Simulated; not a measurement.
{"formula": "V6Ru5Pt", "space_group": "Cmmm", "property": "plasma frequency and Fermi velocity", "method": {"name": "r²SCAN", "program": "The DFT code and BoltzTraP2 26.3.1", "known_error": "In our tests on 28 metals, its plasma frequencies missed the measured ones by 13% in the median and were mostly too high, most of all in the magnets Fe and FeSn, at 1.7 and 2.6 times the measured."}, "notes": ["The sums over the Fermi surface are at 300 K, without spin–orbit coupling. The plasma frequency is Drude's, unscreened. All electrons are taken to have one mean free path λ, which isn't calculated. Correlations that make electrons heavier are left out.", "These are the figures of the magnetic order that is given, and can change much with that order.", "The remaining notes are on the crystal's structure and ground state.", "r²SCAN can give a metal moments that are too large, or that the real one lacks, and can choose the wrong order."], "caution": "Some of these results are doubtful; see the notes after them.", "structure": {"cell": {"a": 4.246, "b": 12.745, "c": 6.078}, "sites": [["V", "4k", 0, 0, 0.2425], ["V", "8n", 0, 0.3308, 0.2477], ["Ru", "2b", 0.5, 0, 0], ["Ru", "4i", 0, 0.1678, 0], ["Ru", "4j", 0, 0.1652, 0.5], ["Pt", "2c", 0.5, 0, 0.5]], "relaxed_in": "r²SCAN", "starting_structure": "a calculated one from the Alexandria database"}, "values": {"plasma_frequency_eV": 4.24, "rms_fermi_velocity_1e5_m_per_s": 3.16, "resistivity_times_mean_free_path_1e-16_ohm_m2": 9.92, "lowest_plasma_frequency_eV": 3.82, "highest_plasma_frequency_eV": 4.5, "resistivity_times_mean_free_path_along_best_axis_1e-16_ohm_m2": 8.64, "resistivity_times_mean_free_path_along_worst_axis_1e-16_ohm_m2": 12.3, "spin_polarisation_of_current_percent": 21}, "ground_state": {"method": "r²SCAN", "program": "dft", "energy_above_hull_meV_per_atom": 86, "magnetic_order": "ferromagnetic"}, "notes_on_the_results": {"notes": ["The plasma frequency is 4.50 eV along a, 4.39 along c and 3.82 along b, with a root mean square of 4.24.", "The resistivity times λ is 8.64 × 10⁻¹⁶ Ω m² along a, 9.48 along c and 12.3 along b, with a harmonic mean of 9.92.", "The mean plasma frequency is 3.30 eV for the majority spin and 2.67 eV for the minority spin, which add in squares. In these sums the two spins have 0.78 and 0.17 states per eV and atom, with root-mean-square velocities of 2.71 and 4.73 × 10⁵ m/s. With one relaxation time, the current's spin polarisation is 21%, in favour of the majority spin.", "A check of the slopes at some points suggests that the interpolation makes the plasma frequency about 5% too low."]}, "run_times": {"this_property": ["r²SCAN single point with band energies, 50 runs (12 atoms, 540 k-points, spin-polarised): from 14 s (bands at 88 k-points) to 93 s (bands at 320 k-points) on 16 vCPUs, summing to 35 min.", "BoltzTraP2, band interpolation and Boltzmann transport, 4 runs (12 atoms): from 8 s (25 bands, 516 irreducible k-points) to 21 s (25 bands, 1,463 irreducible k-points) on 4 vCPUs (AMD EPYC), summing to 47 s.", "BoltzTraP2, band interpolation and Boltzmann transport, 2 runs (12 atoms, 25 bands): 84 s (4,048 irreducible k-points) and 7.4 min (10,958 irreducible k-points) on 32 vCPUs (AMD EPYC).", "Together these used 14 vCPU-hours."]}}